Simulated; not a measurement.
{"what": "The least recoil energy that knocks S off a surface, as in sputtering and in the ion step of plasma atomic layer etching", "surface": "bare monoclinic HfO₂(-111), then modified (O replaced by S: 1 in the cell, or 0.8 per nm²)", "kick": "It's given to the S atom, along the outward normal.", "series": "Other records change the material, its ending, the modifier, its coverage, the kicked atoms or the angle.", "method": "Born–Oppenheimer molecular dynamics in plane-wave PAW DFT, with r²SCAN in VASP, a cutoff of 400 eV and no dipole correction. It has Γ alone, Gaussian smearing of 0.08 eV, whose free energy it follows, and the PAW files Hf_pv, O and S.", "search": "The kicked atoms are given one common velocity, and the rest start still, at 0 K. Velocity Verlet moves them on VASP's forces, with no thermostat and a time step that keeps each move under about 0.1 Å. As bonds stretch, the electrons are solved again from spin-polarised starts, and a lower state is taken. A trial near the threshold then goes back to about where that state became the lower. The energy that it still gains is added to the outward motion of the kicked atoms and their ligands. A trial ends once the leading atom has turned back, or has come clear, with whatever it carries, by 2.5 Å more than the covalent radii's sum and at least 4 Å, or by 0.8 Å less once it's over the whole slab and pulled by under 0.2 eV/Å. One that does neither in 1.6 ps or 700 steps, or that nears the slab's next image, counts as not leaving. One that is clear counts as leaving if it has energy to spare. That is its kinetic energy along the normal, less the binding that remains and the numerical drift of the total energy, of which a hot molecule, or one with atoms that weren't kicked, is charged only its rise's share. The binding comes from the slab and the fragment calculated apart, each neutral and as it stands. Kicks are tried until one that takes it off and one that doesn't lie within 6%. That assumes that a stronger kick never does less, which can fail where the atom runs into others or can take them with it. Where that seemed likely, a weaker kick was tried too.", "limits": "This is one site and one direction, and counts only the first flight. What leaves is taken to be neutral, and the electrons stay in their lowest state that was found. Their total spin is free to change, which a real flight may be too quick for, and would then cost more. There are no vibrations, which would spread the threshold, and no spin–orbit coupling, which would lower it for a heavy open-shell atom. It isn't the ion energy at which sputtering begins, since an ion passes on only part of its energy, and that has to be turned outwards.", "check_against_measurements": "Three thresholds in r²SCAN were checked against electron-beam damage. A threshold's largest part is the energy to free an atom, which was checked by 24 elements' cohesive energies, without zero-point or spin–orbit terms. In r²SCAN those are a mean of 0.36 eV (6%) off, and the differences between elements 0.51 eV (25%), of which 94% have the right sign. The three thresholds meet the marks that were set beforehand, and those differences miss theirs, of 20%. Neither check has a surface of this sort, so it's unchecked.", "slab": "Hf₃₆O₇₁S, over 131 Å². The slab was cut from the bulk crystal, with 3 trilayers, of which the lowest is held. Its back is bare and relaxed. The modified layer is the lowest, in r²SCAN+rVV10 in our DFT code, of those that learned potentials proposed after 6,350 trial structures. A plasma leaves a layer that is less ordered, and often thicker. Its lattice is r²SCAN+rVV10's, from our DFT code. Its free atoms were relaxed in r²SCAN in VASP, to a largest force of 0.04 eV/Å.", "threshold_in_r²SCAN": {"eV": 8.47, "between_eV": [8.359, 8.819], "found": "where the spare energy vanishes, by interpolation", "the_S_leaves_just_above_it_as": "S", "ratio_to_the_frozen_removal_energy": 1.08}, "the_kicked_atoms": {"about": "In r²SCAN, before the kick. Bonds are judged by distance, up to 1.25 times the covalent radii's sum, but none is counted between a compound's cations, and only one for an H on a non-metal. Bader's charges scatter by about 0.1 e between like atoms.", "kicked_mass_Da": 32.1, "depth_of_the_S_under_the_highest_atom_Å": 0.0, "bonds_to_the_rest_Å": {"S–Hf": [2.53, 2.65, 2.68]}, "Bader_charges_e": {"the_kicked_S": -1.2, "mean_of_the_atoms_that_hold_it": {"Hf": 2.54}}, "the_slab's_gap_on_these_k_points_eV": 4.38}, "frozen_removal_energy": {"about": "The energy to take the kicked atoms far away with every atom frozen, theirs and the slab's, as single points on the r²SCAN structure. The slab and the free atoms are each neutral, and each the lowest that a few starting spins led to. The other methods start from r²SCAN's electronic states, and only rVV10 has long-range dispersion. Nothing relaxes, so it's more than a desorption energy.", "eV": {"r²SCAN": 7.88, "r²SCAN+rVV10": 8.03, "PBEsol": 7.99, "RPBE": 7.16, "HSE06": 7.71}, "the_methods": "agree that it costs energy", "spread_eV": 0.87, "spread_%_of_r²SCAN's": 11.0, "moments_in_r²SCAN_μB": {"free S": 2, "the slab that is left": 0.0}}, "trials_in_r²SCAN": [{"kick_eV": 8.359, "outcome": "S comes clear, but would fall back", "after_fs": 122, "steps_calculated": 52, "highest_rise_Å": 3.72, "kinetic_energy_along_the_normal_eV": 0.31, "binding_that_remains_eV": 0.38, "spare_eV": -0.13, "gained_by_changes_of_spin_state_eV": 0.04, "drift_of_the_total_energy_%_of_the_kick": 0.7}, {"kick_eV": 8.819, "outcome": "S leaves", "after_fs": 101, "steps_calculated": 46, "highest_rise_Å": 3.76, "kinetic_energy_along_the_normal_eV": 0.8, "binding_that_remains_eV": 0.33, "spare_eV": 0.41, "gained_by_changes_of_spin_state_eV": 0.02, "drift_of_the_total_energy_%_of_the_kick": 0.6}, {"kick_eV": 11.33, "outcome": "S leaves", "after_fs": 65, "steps_calculated": 44, "highest_rise_Å": 3.75, "kinetic_energy_along_the_normal_eV": 3.43, "binding_that_remains_eV": 0.4, "spare_eV": 3.0, "gained_by_changes_of_spin_state_eV": 0.04, "drift_of_the_total_energy_%_of_the_kick": 0.3}], "the_slowest_flight_that_left": {"about": "In r²SCAN, after the kick of 8.819 eV. The rise, the kinetic energy and the pull are along the normal, for the centre of mass of the kicked atoms with any ligands that hung on them, less any that have broken away. Their moment is that within the PAW spheres, which hold only part of it.", "columns": ["fs", "rise_Å", "kinetic_energy_eV", "the_cell's_potential_energy_eV", "pull_back_eV_per_Å", "moment_μB"], "rows": [[7.54, 0.54, 7.79, 1.03, 3.37, 0.0], [15.91, 1.07, 5.68, 3.08, 4.22, 0.0], [24.18, 1.51, 3.89, 4.77, 3.79, 0.0], [36.7, 2.04, 2.23, 6.38, 2.34, 0.33], [52.91, 2.56, 1.46, 7.18, 0.89, 0.78], [70.91, 3.06, 1.09, 7.47, 0.59, 0.86], [91.91, 3.56, 0.86, 7.75, 0.34, 0.92]], "hardest_pull_eV_per_Å": 4.22, "at_a_rise_of_Å": 1.07, "as_S_comes_clear": {"angle_from_the_normal_deg": 12, "kinetic_energy_of_its_sideways_motion_eV": 0.03, "kinetic_energy_of_the_slab_eV": 0.21, "largest_move_of_an_atom_of_the_slab_Å": 0.17}}, "least_energy_of_a_particle_that_could_give_the_kick": {"about": "By the kinematics of one elastic head-on collision, from the r²SCAN threshold. They hold only for one direct hit from behind the atom, as by an electron that has crossed a thin foil, and aren't thresholds for a plasma's ions.", "an_ion_eV": {"He": 21.5, "Ne": 8.93, "Ar": 8.57, "Kr": 10.6, "Xe": 13.4}, "an_electron_keV": 112.0}, "tests_of_the_method": {"The frozen removal energy in r²SCAN on a shifted 2×2 mesh": {"eV": 7.89, "difference_eV": 0.02, "difference_%": 0.2}}, "structure": {"about": "In Å, with atoms counted from 0.", "cell": [[11.87, 0.0, 0.0], [-4.945, 11.033, 0.0], [0.0, 0.0, 23.0]], "symbols": ["O", "O", "O", "O", "O", "O", "O", "O", "O", "Hf", "Hf", "Hf", "O", "O", "O", "Hf", "Hf", "Hf", "Hf", "Hf", "Hf", "O", "O", "O", "Hf", "Hf", "Hf", "O", "O", "O", "O", "O", "O", "O", "O", "O", "O", "O", "O", "O", "O", "O", "O", "O", "O", "Hf", "Hf", "Hf", "O", "O", "O", "Hf", "Hf", "Hf", "Hf", "Hf", "Hf", "O", "O", "O", "Hf", "Hf", "Hf", "O", "O", "O", "O", "O", "O", "O", "O", "O", "O", "O", "O", "O", "O", "O", "O", "O", "O", "Hf", "Hf", "Hf", "O", "O", "O", "Hf", "Hf", "Hf", "Hf", "Hf", "Hf", "O", "O", "O", "Hf", "Hf", "Hf", "O", "O", "O", "O", "O", "O", "O", "O", "S"], "positions": [[-3.286, 10.529, 2.0], [2.319, 6.852, 2.0], [7.924, 3.174, 2.0], [4.985, 4.093, 2.448], [10.59, 0.416, 2.448], [-0.62, 7.771, 2.448], [4.385, 0.5, 2.553], [5.045, 7.855, 2.553], [-1.22, 4.177, 2.553], [-1.768, 9.662, 2.904], [3.837, 5.984, 2.904], [9.442, 2.306, 2.904], [2.559, 4.306, 2.949], [8.164, 0.628, 2.949], [-3.046, 7.983, 2.949], [3.79, 2.556, 3.16], [4.451, 9.911, 3.16], [-1.815, 6.234, 3.16], [0.645, 3.773, 3.445], [6.25, 0.095, 3.445], [6.91, 7.45, 3.445], [1.771, 1.988, 3.136], [2.431, 9.343, 3.136], [8.036, 5.665, 3.136], [0.579, 0.316, 3.425], [1.239, 7.671, 3.425], [6.844, 3.994, 3.425], [5.826, 2.098, 3.943], [6.486, 9.454, 3.943], [0.221, 5.776, 3.943], [0.09, 9.564, 4.154], [5.695, 5.886, 4.154], [-0.571, 2.208, 4.154], [-2.697, 10.416, 4.492], [2.908, 6.738, 4.492], [8.513, 3.06, 4.492], [3.738, 2.888, 5.124], [4.396, 10.246, 5.12], [-1.869, 6.567, 5.129], [1.032, 3.849, 5.492], [6.629, 0.18, 5.489], [7.296, 7.529, 5.491], [0.227, 0.261, 5.734], [0.884, 7.62, 5.73], [6.495, 3.948, 5.729], [5.484, 2.026, 6.023], [6.146, 9.376, 6.025], [-0.123, 5.7, 6.025], [4.218, 0.431, 6.221], [4.873, 7.787, 6.195], [-1.384, 4.104, 6.199], [0.368, 9.596, 6.272], [5.975, 5.921, 6.264], [-0.29, 2.231, 6.266], [-2.666, 10.877, 6.506], [2.935, 7.22, 6.488], [8.546, 3.546, 6.49], [-1.566, 9.022, 6.56], [4.036, 5.347, 6.564], [9.64, 1.67, 6.557], [2.768, 3.754, 6.724], [8.371, 0.08, 6.718], [-2.83, 7.436, 6.748], [1.777, 1.824, 7.042], [2.414, 9.199, 7.032], [8.031, 5.526, 7.049], [1.616, 5.598, 7.26], [7.216, 1.922, 7.257], [-3.997, 9.265, 7.258], [4.521, 2.895, 7.628], [5.157, 10.238, 7.621], [-1.083, 6.548, 7.634], [0.37, 10.056, 8.289], [6.007, 6.416, 8.263], [-0.255, 2.698, 8.267], [-2.377, 10.874, 8.645], [3.217, 7.234, 8.592], [8.835, 3.548, 8.581], [2.428, 3.693, 8.805], [8.027, 0.025, 8.803], [-3.119, 7.398, 8.843], [1.416, 1.78, 9.326], [2.044, 9.144, 9.332], [7.669, 5.488, 9.33], [0.172, 0.134, 9.57], [0.888, 7.449, 9.661], [6.497, 3.827, 9.58], [2.01, 5.683, 9.304], [7.617, 2.026, 9.298], [-3.699, 9.383, 9.346], [4.47, 3.272, 9.584], [5.079, 10.589, 9.583], [-1.109, 6.783, 9.623], [5.715, 1.548, 9.856], [6.296, 8.848, 9.791], [0.104, 5.109, 9.807], [-0.476, 10.94, 9.872], [5.056, 7.159, 9.839], [-1.194, 3.424, 9.852], [3.872, 5.292, 10.195], [9.465, 1.611, 10.209], [3.286, 1.736, 10.271], [3.902, 9.043, 10.285], [-2.337, 5.29, 10.289], [1.062, 10.057, 10.733], [6.583, 6.308, 10.735], [0.335, 2.581, 10.747], [-1.835, 8.971, 10.998]], "held_atoms": [0, 1, 2, 3, 4, 5, 6, 7, 8, 9, 10, 11, 12, 13, 14, 15, 16, 17, 18, 19, 20, 21, 22, 23, 24, 25, 26, 27, 28, 29, 30, 31, 32, 33, 34, 35], "kicked_atoms": [107], "direction_of_the_kick": [0, 0, 1], "moves_of_over_0.2_Å_by_the_end_of_the_trial_at_8.819_eV": {"S 107": [-0.28, 0.23, 3.76]}}, "run_times": ["r²SCAN relaxation in VASP (108 atoms): 753 s on 32 vCPUs (AMD EPYC).", "single point in VASP (r²SCAN), 7 runs (107 to 108 atoms): 114 to 593 s each on 32 vCPUs (AMD EPYC, Intel Xeon).", "single points of a free atom or molecule in VASP, in several spin states (r²SCAN) (1 atoms): 117 s on 16 vCPUs (AMD EPYC).", "a leg of a r²SCAN trajectory in VASP, 6 runs (108 atoms): 604 to 5,036 s each on 32 vCPUs (AMD EPYC, Intel Xeon).", "single points in VASP (r²SCAN, r²SCAN+rVV10, PBEsol, RPBE), 2 runs (107 to 108 atoms): 151 to 190 s each on 32 vCPUs (AMD EPYC).", "single points of a free atom or molecule in VASP, in several spin states (r²SCAN, r²SCAN+rVV10, PBEsol, RPBE) (1 atoms): 101 s on 16 vCPUs (AMD EPYC).", "r²SCAN single point in VASP, with Bader's charges by critic2 (108 atoms): 187 s on 32 vCPUs (AMD EPYC).", "single points in VASP (r²SCAN, HSE06), 2 runs (107 to 108 atoms): 823 to 1,102 s each on 32 vCPUs (AMD EPYC, Intel Xeon).", "single points of a free atom or molecule in VASP, in several spin states (r²SCAN, HSE06) (1 atoms): 87 s on 16 vCPUs (AMD EPYC)."]}